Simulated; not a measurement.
{"formula": "RbTlGa2I4", "space_group": "P2/m", "property": "orbital make-up of the electronic states", "method": {"name": "r²SCAN+rVV10, with Löwdin's projections of the states", "program": "our DFT code", "known_error": "In our tests on 61 crystals, our DFT code and VASP agreed within 0.05 eV on a centre and 1 point on a share nine times in ten, but another choice of orbitals often changes a share by 10 to 60% of itself, and typically moves a centre by 0.1 eV, or by 0.3 for an early metal's d and 0.7 for a metal's p."}, "notes": ["Our DFT code projects the states on free atoms' orbitals, made orthogonal by Löwdin's method, and our own script averages over energy, so counts and shares are approximate.", "A shell's centre is the mean energy of the middle 80% of its filled states, over all its element's atoms, and its marks are the means around their 10% and 90% points. Its count includes its share of the bonds, so a formally empty shell has one too.", "Energies are from the valence-band top, and states are counted down to −17 eV. A shell may have gaps between its marks, so its centre is a mean and needn't be a level. Weight in a distant band can pull a mark far out, and the centre too.", "The shares of the highest filled and the lowest empty state are means over any states that are degenerate with them. Those within 0.3 eV can differ, since a flatter band nearby can outweigh that state.", "The rest of the states lies in shells that aren't named, such as most elements' outer s, or in no orbital, as between the atoms. Most metals' empty p shells aren't projected on, so their neighbours' counts and shares take in part of that weight.", "These states are calculated without spin–orbit coupling, which would split I 5p, Rb 4p and Tl 6p.", "The remaining notes are on the crystal's structure and ground state.", "Without spin–orbit coupling, the gap in r²SCAN+rVV10 of a halide of Tl or Pb is typically about 10% too narrow.", "With spin–orbit coupling a gap in r²SCAN+rVV10 is usually too narrow, so it needn't be nearer the real one than the gap without."], "structure": {"cell": {"a": 8.306, "b": 4.793, "c": 8.451, "beta": 109.08}, "sites": [["Rb", "1a", 0, 0, 0], ["Tl", "1e", 0.5, 0.5, 0], ["Ga", "1f", 0, 0.5, 0.5], ["Ga", "1g", 0.5, 0, 0.5], ["I", "2m", 0.2468, 0, 0.7277], ["I", "2n", 0.2629, 0.5, 0.2762]], "relaxed_in": "r²SCAN+rVV10", "starting_structure": "a calculated one from the Alexandria database"}, "values": {"filled_shells": {"Rb 4p": {"electrons_per_atom": 6.0, "centre_eV": -10.65, "lower_mark_eV": -10.8, "upper_mark_eV": -10.6}, "Tl 6s": {"electrons_per_atom": 2.0, "centre_eV": -4.6, "lower_mark_eV": -5.4, "upper_mark_eV": -1.1}, "Tl 6p": {"electrons_per_atom": 1.0, "centre_eV": null, "lower_mark_eV": null, "upper_mark_eV": -1.0}, "Ga 4s": {"electrons_per_atom": 2.0, "centre_eV": -3.5, "lower_mark_eV": -5.0, "upper_mark_eV": -0.4}, "Ga 4p": {"electrons_per_atom": 1.0, "centre_eV": null, "lower_mark_eV": null, "upper_mark_eV": -1.7}, "I 5p": {"electrons_per_atom": 5.3, "centre_eV": -1.98, "lower_mark_eV": -3.7, "upper_mark_eV": -0.8}}, "shares_within_0.3_eV_of_the_valence_band_top_percent": {"I 5p": 59, "Ga 4s": 25, "Tl 6s": 11, "Tl 6p": 3, "Ga 4p": 1, "the rest": 1}, "shares_within_0.3_eV_of_the_conduction_band_bottom_percent": {"Ga 4p": 41, "Tl 6p": 40, "I 5p": 3, "the rest": 15}, "shares_of_the_highest_filled_state_percent": {"I 5p": 61, "Ga 4s": 24, "Tl 6s": 14, "the rest": 1}, "shares_of_the_lowest_empty_state_percent": {"Tl 6p": 47, "Ga 4p": 37, "the rest": 15}}, "ground_state": {"method": "r²SCAN+rVV10", "program": "our DFT code", "energy_above_hull_meV_per_atom": 126, "magnetic_order": "none"}, "notes_on_the_results": {"notes": ["Part of Tl 6p lies far down, among the s bands, which pull its lower mark down to −12.3 eV, and can pull its centre too, which comes out at −3.55 eV, so neither is given as a value.", "Part of Ga 4p lies far down, among the s bands, which pull its lower mark down to −12.3 eV, and can pull its centre too, which comes out at −3.62 eV, so neither is given as a value.", "The highest energy at which Rb 4p holds most of the states is −10.53 eV, and the next band begins 4.85 eV above that."]}, "run_times": {"this_property": ["Our DFT code, r²SCAN+rVV10 single point with density of states (8 atoms, 96 k-points, 588-point k-mesh for the density of states): 51 s on 16 vCPUs (Intel Xeon)."]}}